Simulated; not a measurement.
{"formula": "Cu2Te2Se", "space_group": "P-1", "property": "orbital make-up of the electronic states", "method": {"name": "r²SCAN, with Löwdin's projections of the states", "program": "our DFT code", "known_error": "In our tests on 61 crystals, our DFT code and VASP agreed within 0.05 eV on a centre and 1 point on a share nine times in ten, but another choice of orbitals often changes a share by 10 to 60% of itself, and typically moves a centre by 0.1 eV, or by 0.3 for an early metal's d and 0.7 for a metal's p."}, "notes": ["Our DFT code projects the states on free atoms' orbitals, made orthogonal by Löwdin's method, and our own script averages over energy, so counts and shares are approximate.", "A shell's centre is the mean energy of the middle 80% of its filled states, over all its element's atoms, and its marks are the means around their 10% and 90% points. Its count includes its share of the bonds, so a formally empty shell has one too.", "Energies are from the Fermi level, and states are counted down to −12 eV, or −17 for Te 5s, Te 5p and Se 4p. A shell may have gaps between its marks, so its centre is a mean and needn't be a level. Weight in a distant band can pull a mark far out, and the centre too.", "Densities of states are of both spins, and are converged to about 5%, except beside narrow peaks and in dips. Those at the Fermi level are averaged over about 0.1 eV, so beside a steep edge they take in its tail.", "The rest of the states lies in shells that aren't named, such as most elements' outer s, or in no orbital, as between the atoms. Most metals' empty p shells aren't projected on, so their neighbours' counts and shares take in part of that weight.", "These states are calculated without spin–orbit coupling, which would split Se 4p and Te 5p.", "The remaining notes are on the crystal's structure and ground state.", "r²SCAN puts Cu's and Ag's filled d levels too high, so such a compound's gap is typically 0.6 to 1.1 eV too narrow, and can close."], "values": {"filled_shells": {"Cu 3d": {"electrons_per_atom": 9.7, "centre_eV": -2.56, "lower_mark_eV": -3.9, "upper_mark_eV": -1.4}, "Te 5s": {"electrons_per_atom": 1.9, "centre_eV": -11.68, "lower_mark_eV": -13.4, "upper_mark_eV": -6.9}, "Te 5p": {"electrons_per_atom": 4.2, "centre_eV": -3.43, "lower_mark_eV": -6.1, "upper_mark_eV": -0.8}, "Se 4p": {"electrons_per_atom": 4.6, "centre_eV": -3.7, "lower_mark_eV": -5.8, "upper_mark_eV": -1.0}}, "states_at_the_fermi_level_per_eV_per_atom": 0.22, "mean_states_per_eV_per_atom_in_ranges_from_the_fermi_level": {"−1.5 to 0 eV": 0.69, "−0.3 to 0 eV": 0.22, "0 to 0.3 eV": 0.18, "0 to 1.5 eV": 0.35}, "shares_at_the_fermi_level_percent": {"Te 5p": 51, "Se 4p": 20, "Cu 3d": 19, "Te 5s": 1, "the rest": 9}, "states_at_the_fermi_level_per_eV_per_atom_of_its_element": {"Cu 3d": 0.11, "Te 5s": 0.008, "Te 5p": 0.28, "Se 4p": 0.22}}, "structure": {"cell": {"a": 4.161, "b": 7.865, "c": 8.176, "alpha": 101.17, "beta": 103.09, "gamma": 104.14}, "sites": [["Cu", "2i", 0.0576, 0.1611, 0.4738], ["Cu", "2i", 0.204, 0.7476, 0.0986], ["Te", "2i", 0.0501, 0.6234, 0.7702], ["Te", "2i", 0.4337, 0.0826, 0.2775], ["Se", "2i", 0.2607, 0.3213, 0.7698]], "relaxed_in": "r²SCAN", "starting_structure": "a calculated one from the Alexandria database"}, "ground_state": {"method": "r²SCAN", "program": "our DFT code", "energy_above_hull_meV_per_atom": 105, "magnetic_order": "none"}, "notes_on_the_results": {"notes": ["Within 1.5 eV of the Fermi level the density of states, per eV and atom and averaged over about 0.1 eV, is highest (1.05) at −1.45 eV. Within 1.5 eV of the Fermi level it is lowest (0.16) at +0.20 eV."]}, "run_times": {"this_property": ["Our DFT code, r²SCAN single point with density of states (10 atoms, 225 k-points, 1,377-point k-mesh for the density of states): 77 s on 16 vCPUs (AMD EPYC)."]}}